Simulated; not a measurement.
{"reaction": "[SbF₃(OH)₃]⁻ + 2 H⁺ + 2 e⁻ ⇌ [SbF₃(OH)]⁻ + 2 H₂O", "what": "Reduction of Sb(V) with 3 × fluoride, at a net charge of −1, to Sb(III), with a proton for each electron", "ligand": {"name": "fluoride", "as_a_neutral_molecule": "HF", "SMILES_without_its_movable_protons,_and_with_its_donors_numbered": "[F-:1]"}, "about": "An equilibrium in water at 25 °C and infinite dilution, of the sort that decides what wet etches, cleans and polishes dissolve and keep in solution. A complex here has one central atom, and is given in its lowest form found, with whatever number of bound waters that has. Ions and ligands are crossed to fill series, so many of these species would really precipitate, polymerise or react further, or form too slowly to be seen, and none of that is considered.", "series": ["Reduction of M(V) with 3 × fluoride, at a net charge of −1, to M(III), with a proton for each electron", "Reduction of Sb(V) with 3 × L, at a net charge of −1, to Sb(III), with a proton for each electron", "Reduction of Sb(V) with n × fluoride, at a net charge of −1, to Sb(III), with a proton for each electron", "Reduction of Sb(V) with 3 × fluoride, at a net charge of q, to Sb(III), with a proton for each electron"], "method": {"solvent": "There are two models of the water, both inside a continuum. The fuller one gives each solute 12 explicit outer waters, beyond any that are bound to its centre. The other has no outer waters. The continuum has no hydrogen bonds, and hydrates small or highly charged ions too weakly, so without outer waters a reaction that neutralises charge is often too favourable by many powers of ten.", "structures": "The learned potential OrbMol-v2, with a cheap continuum and corrections from DFT, searched the number of bound waters, the donors, the protons' places, the shape and the conformation. The lowest forms were then relaxed in B3LYP-D4 by PySCF, in C-PCM water with SMD's radii, with def2-SVP on H to F, def2-TZVP on heavier atoms (less the main groups' f functions), and diffuse functions on N, chalcogens and halogens. They were ranked by their free energy in ωB97M-V, the main method, less 8 kJ/mol for each bound water, which is our estimate of its gain from outer waters. The lowest was given outer waters, as were any close second and any likely form with one or two more bound waters, which may last only among outer ones. The lowest of those was then taken, by that method and the potential's vibrations, or by DFT's own where those were in doubt. It's used in every method. The model with no outer waters uses the form from which that cluster was begun, which needn't be its own lowest. Except under its clusters, a species is described below as it is with no outer waters.", "outer_waters": "The learned potential searched about 250 arrangements of the outer waters on that form, and B3LYP-D4 relaxed the whole of the likeliest cluster in which the solute keeps its protons and ligands. Its vibrations are from one-sided differences of DFT's forces, less the potential's estimate of their anharmonic error. A solute X has the chemical potential of X(H₂O)₁₂, less that of (H₂O)₁₂ at a twelfth of the liquid's concentration. One minimum so stands for the liquid's many arrangements. Bound waters may come off as it relaxes, which leaves more than 12 outer ones, and those further ones are subtracted at water's own chemical potential. The solute's conformation isn't searched again among the waters, so it may keep an inner hydrogen bond that they would really open. A free ligand, or an ion with only water's ligands, usually has the mean of two or three independent searches. Any CCSD(T) value with outer waters is ωB97M-V's, plus what CCSD(T) changes in the reaction without them, in which each proton is for this counted as H₃O⁺ less H₂O. There is none if a species has another form among the waters.", "free_energies": "All methods share the terms for nuclear motion: a rigid rotor with B3LYP-D4's unscaled harmonic vibrations, from differences of its forces, with Grimme's free-rotor entropy for modes under about 100 cm⁻¹. Small imaginary wavenumbers, which waters' nearly free turns often give, count as real. The terms include the spin's multiplicity and the symmetry number, which for a complex and its clusters is that of its donors on the nearest ideal polyhedron, halved if it's chiral and its ligand isn't. A linear complex has the whole molecule's, if that is larger. Other forms, conformers and orbital degeneracy aren't counted. Solutes are at 1 mol/L, and water is the pure liquid.", "energies": "Final energies are single points by PySCF, in the def2-TZVPD basis with density fitting, in SMD's continuum of water at 25 °C, with SMD18's radii for Br and I and at least 2 Å for each metal. Elements past Kr have def2's scalar-relativistic core potentials, and there is no other relativity, no spin–orbit coupling and no counterpoise correction. The second continuum is C-PCM, with 1.2 times the van der Waals radii (1.32 Å for H, and at least 2.4 Å for metals) and no surface tensions. The values in a vacuum are on the same structures. There most ions with two or more negative charges don't bind their last electrons, which only the basis holds in. CCSD(T) is a composite estimate of its basis limit in a vacuum, with ωB97M-V's solvation energy added: Hartree–Fock in quadruple zeta, MP2's correlation extrapolated from triple and quadruple zeta (both by PySCF), and Psi4's DLPNO-CCSD(T) less its local MP2 in triple zeta, with its normal cut-offs, but for a tight one on pairs and looser ones on triples. The bases are jun-cc-pV(n+d)Z for H, B to F and Al to Cl, cc-pwCVnZ for the d block, and aug-cc-pwCVnZ less its highest diffuse shell for the heavier p block, with core potentials from Cu on. The d block's outer cores and the heavier p block's d shells are correlated, and other cores are frozen. On 14 small reactions of ours, the local approximation was 0.014 eV (0.6% of their mean size) from canonical CCSD(T) on average, and at most 0.04 eV (3%), and bound every complex a little too weakly.", "water": "With outer waters, a water molecule's chemical potential is the step from (H₂O)₁₂ to (H₂O)₁₃, by the means of about 16 searches of each. Without them, it's that of one molecule in the continuum, at 55.34 mol/L.", "electrons": "The electron is at the standard hydrogen electrode, with H₂ gas at 1 bar calculated in the same method.", "properties": "Charges, spins and Wiberg's bond orders are of ωB97M-V's orbitals in SMD, in intrinsic atomic orbitals that are built on the free atoms' Hartree–Fock orbitals. The frontier levels are that calculation's too, where the lowest empty one is often a diffuse state, and the dipole is about the centre of mass.", "tests": "Of 464 species that were searched again with twice the starts, 13 came out over 14 kJ/mol lower with outer waters, which is 2.5 powers of ten in a constant, and 13 as much higher. The largest fall was 25 kJ/mol. Of 925 searches of outer waters on ions that had several, 1 ended over 25 kJ/mol above their middle one, or the lower of two. Such a stray is left out, but wouldn't be noticed in a complex with a ligand, which nearly always has only one. In 189 reactions with no outer waters, ωB97M-V/def2-QZVPPD was 2.9 kJ/mol from the main method on average (4.2% of their free energies' mean size). In 189 reactions with no outer waters, ωB97M-V by Psi4 was 0.9 kJ/mol from the main method on average (1.3% of their free energies' mean size).", "runs": "The runs below include those on rival forms, whose warnings needn't apply to the forms that are used."}, "results": [{"model": "with 12 outer waters", "equation": "[SbF₃(OH)₃]⁻ + 2 H⁺ + 2 e⁻ ⇌ [SbF₃(OH)]⁻ + 2 H₂O", "known_error": "Against 76 potentials that were measured, or follow from measured constants, ωB97M-V's values with 12 outer waters were 0.20 V off on average (34% of their mean size), with a mean error of +0.12. The other methods' average misses were: PBE0-D3(BJ) 0.19, r²SCAN-D4 0.31, CCSD(T) 0.08 (on 12). Between like-charged cases that differ only in the ion or the ligand, the 104 changes were off by 35% of their measured mean size, and 96% of the 83 of 0.2 V or more had the right sign. Within one oxidation state, the 46 changes were off by 14% of their measured mean size, and 100% of the 35 of 0.2 V or more had the right sign. The check of ωB97M-V, whose marks were 0.3 V, 50% and 85%, was passed. For the 6 with this case's charges, the mean error was +0.17, with a standard deviation of 0.39. For the 2 with this ion, the mean error was +0.01. Too few have this ligand to give an error for those.", "scatter": "Independent searches of one solute's outer waters scatter by about 6 kJ/mol, which here is a standard deviation of about 0.04 in the value.", "standard potential against the hydrogen electrode, in V": {"ωB97M-V": 0.46, "PBE0-D3(BJ)": 0.52, "r²SCAN-D4": 0.36, "CCSD(T)": 0.39}, "agreement": "The 4 methods agree in sign, and span 0.16, or 35% of ωB97M-V's value. They share the structures and the model of the water, whose errors aren't in that spread."}, {"model": "with no outer waters", "equation": "[SbF₃(OH)₃]⁻ + 2 H⁺ + 2 e⁻ ⇌ [SbF₃(OH)]⁻ + 2 H₂O", "known_error": "Against 76 potentials that were measured, or follow from measured constants, ωB97M-V's values with no outer waters were 0.47 V off on average (83% of their mean size), with a mean error of +0.43. The other methods' average misses were: PBE0-D3(BJ) 0.36, r²SCAN-D4 0.27, LC-ωPBE-D3(BJ) 0.44, CCSD(T) 0.29 (on 12). Between like-charged cases that differ only in the ion or the ligand, the 104 changes were off by 29% of their measured mean size, and 99% of the 83 of 0.2 V or more had the right sign. Within one oxidation state, the 46 changes were off by 18% of their measured mean size, and 100% of the 35 of 0.2 V or more had the right sign. The check of ωB97M-V, whose marks were 0.3 V, 50% and 85%, was missed. For the 6 with this case's charges, the mean error was +0.29, with a standard deviation of 0.45. For the 2 with this ion, the mean error was +0.18. Too few have this ligand to give an error for those.", "standard potential against the hydrogen electrode, in V": {"ωB97M-V": 0.56, "PBE0-D3(BJ)": 0.58, "r²SCAN-D4": 0.43, "LC-ωPBE-D3(BJ)": 0.49, "CCSD(T)": 0.48}, "agreement": "The 5 methods agree in sign, and span 0.15, or 27% of ωB97M-V's value. They share the structures and the model of the water, whose errors aren't in that spread.", "in_another_continuum": {"ωB97M-V in C-PCM": 0.51}}], "change_per_unit_of_pH_V": -0.059, "free_energy's_parts_kJ_per_mol, with H₂ as the reductant": {"ωB97M-V energy in a vacuum": -41.0, "ωB97M-V SMD solvation": -55.9, "B3LYP-D4 nuclear motion, with spin and symmetry": -10.8, "total with no outer waters": -107.7, "ωB97M-V change to the model with outer waters": 18.3, "total with 12 outer waters": -89.3}, "species": [{"species": "[SbF₃(OH)₃]⁻", "spin": "singlet", "coordination_number": 6, "shape": "octahedral", "opposite_each_other": ["F and OH", "F and OH", "F and OH"], "bonds_to_the_centre": [{"donor": "F", "B3LYP-D4_lengths_Å": [1.971, 1.971, 1.98], "ωB97M-V_bond_orders": [0.47, 0.47, 0.46]}, {"donor": "OH", "B3LYP-D4_lengths_Å": [1.978, 1.983, 1.984], "ωB97M-V_bond_orders": [0.62, 0.62, 0.62]}], "ωB97M-V_charges_e": {"Sb": 2.52, "F, on average": -0.65, "OH, on average": -0.52}, "most_positive_proton": {"on": "O", "ωB97M-V_charge_e": 0.407, "B3LYP-D4_bond_length_Å": 0.972}, "ωB97M-V_levels_eV": {"highest filled": -11.37, "lowest empty": 0.201}, "ωB97M-V_dipole_D": 5.93, "ωB97M-V_SMD_solvation_energy_kJ_per_mol": -271.0, "CCSD_T1_diagnostic": 0.0146, "B3LYP-D4_zero_point_energy_kJ_per_mol": 119.1, "symmetry_number": 3, "searched": {"relaxations by the learned potential": 176, "constitutions ranked by DFT": 4, "forms that DFT began to relax": 10}, "B3LYP-D4_harmonic_wavenumbers_cm⁻¹": "143 153 164 171 186 223 233 238 244 255 264 267 488 495 542 581 582 591 905 949 955 3759 3762 3763", "B3LYP-D4_atoms_Å": "Sb 0.000 0.000 0.000; F 1.383 1.097 -0.897; F 1.409 -0.437 1.308; F 0.712 -1.504 -1.057; O -0.565 1.573 1.067; O -1.160 -1.214 1.047; O -1.262 0.279 -1.505; H -0.046 2.357 0.821; H -2.005 -1.343 0.584; H -1.814 1.060 -1.326", "its_clusters_with_outer_waters": [{"hydrogen_bonds_given_to_the_outer_waters": 3, "hydrogen_bonds_taken_from_them": 7, "ωB97M-V_charge_on_them_e": -0.13, "B3LYP-D4_bonds_to_the_centre_Å": {"F": [1.971, 1.985, 1.992], "OH": [1.962, 1.971, 1.975]}, "ωB97M-V_chemical_potential_less_that_with_no_outer_waters_kJ_per_mol": 6.4}], "the_first_cluster's_B3LYP-D4_atoms_Å": "Sb 0.000 0.000 0.000; F 0.707 1.640 -0.884; F 1.862 -0.640 -0.091; F -0.131 -0.726 -1.843; O 0.301 0.799 1.767; O -0.447 -1.765 0.754; O -1.852 0.626 -0.282; H 0.642 1.736 1.770; H -1.402 -1.836 1.063; H -2.239 1.100 0.521; O -2.609 2.258 -2.315; H -3.576 2.286 -2.362; H -2.391 1.624 -1.585; O -2.936 -2.075 1.647; H -3.030 -1.379 2.338; H -3.447 -1.757 0.869; O -0.239 -0.386 4.143; H 0.053 -1.304 3.945; H 0.000 0.097 3.313; O 0.717 -2.782 3.032; H 0.239 -3.609 3.194; H 0.356 -2.445 2.177; O -1.448 4.170 1.581; H -1.784 5.050 1.806; H -1.300 4.175 0.596; O -3.032 1.886 1.695; H -2.938 1.312 2.489; H -2.496 2.698 1.840; O -0.826 3.972 -1.042; H -1.567 3.557 -1.537; H -0.180 3.241 -0.972; O -2.860 -0.098 3.606; H -3.411 -0.124 4.403; H -1.921 -0.236 3.911; O -0.957 0.786 -4.060; H -1.601 1.353 -3.586; H -0.606 0.216 -3.350; O -3.884 -1.132 -0.788; H -3.148 -0.478 -0.704; H -4.691 -0.598 -0.818; O 0.293 -4.056 -0.586; H 0.028 -3.226 -0.125; H 0.787 -4.554 0.081; O 1.118 3.350 2.033; H 1.411 3.461 2.950; H 0.222 3.765 1.993"}, {"species": "[SbF₃(OH)]⁻", "spin": "singlet", "coordination_number": 4, "shape": "seesaw", "opposite_each_other": ["F and F"], "bonds_to_the_centre": [{"donor": "F", "B3LYP-D4_lengths_Å": [2.011, 2.103, 2.126], "ωB97M-V_bond_orders": [0.51, 0.41, 0.4]}, {"donor": "OH", "B3LYP-D4_lengths_Å": [2.015], "ωB97M-V_bond_orders": [0.7]}], "ωB97M-V_charges_e": {"Sb": 1.71, "F, on average": -0.72, "OH": -0.55}, "most_positive_proton": {"on": "O", "ωB97M-V_charge_e": 0.389, "B3LYP-D4_bond_length_Å": 0.972}, "ωB97M-V_levels_eV": {"highest filled": -9.734, "lowest empty": 1.096}, "ωB97M-V_dipole_D": 5.6, "ωB97M-V_SMD_solvation_energy_kJ_per_mol": -265.4, "CCSD_T1_diagnostic": 0.0165, "B3LYP-D4_zero_point_energy_kJ_per_mol": 45.5, "symmetry_number": 1, "searched": {"relaxations by the learned potential": 352, "constitutions ranked by DFT": 8, "forms that DFT began to relax": 9}, "B3LYP-D4_harmonic_wavenumbers_cm⁻¹": "117 137 206 218 233 316 345 386 474 543 872 3763", "B3LYP-D4_atoms_Å": "Sb 0.000 0.000 0.000; F -1.925 -0.147 0.889; F -0.974 -0.557 -1.669; F 1.517 0.563 -1.344; O -0.480 1.950 -0.159; H -1.310 2.108 0.321", "forms_compared_with_outer_waters": {"about": "Each is from its own search, and as DFT left it. Their free energies are by ωB97M-V and the learned potential's vibrations, and are unsure by about 10 kJ/mol. ", "forms": [{"form": "[SbF₃(OH)]⁻", "spin": "singlet", "shape": "seesaw", "donors": {"F": 3, "OH": 1}, "free_energy_kJ_per_mol": 0}, {"form": "[SbF₃(OH)(H₂O)]⁻", "spin": "singlet", "shape": "square pyramidal", "donors": {"F": 3, "OH": 1, "H₂O": 1}, "free_energy_kJ_per_mol": 6}]}, "its_clusters_with_outer_waters": [{"hydrogen_bonds_given_to_the_outer_waters": 1, "hydrogen_bonds_taken_from_them": 5, "ωB97M-V_charge_on_them_e": -0.26, "B3LYP-D4_bonds_to_the_centre_Å": {"F": [2.02, 2.11, 2.144], "OH": [2.005]}, "ωB97M-V_chemical_potential_less_that_with_no_outer_waters_kJ_per_mol": 6.7}], "the_first_cluster's_B3LYP-D4_atoms_Å": "Sb 0.000 0.000 0.000; F -1.819 -0.885 0.710; F -0.937 -0.134 -1.784; F 1.309 1.258 -1.075; O -0.834 1.760 0.477; H -1.663 1.700 1.016; O -1.564 2.162 4.175; H -2.226 2.085 3.446; H -1.959 2.777 4.810; O -0.935 5.575 1.900; H -0.422 4.767 2.145; H -1.090 6.037 2.738; O -4.230 0.099 0.352; H -3.375 -0.382 0.491; H -4.933 -0.544 0.527; O -3.253 4.529 0.740; H -2.469 4.948 1.166; H -2.901 4.177 -0.113; O -3.159 2.074 1.954; H -3.739 1.439 1.478; H -3.304 2.964 1.541; O -3.447 0.967 -2.200; H -3.867 0.687 -1.357; H -2.576 0.522 -2.170; O -2.069 3.306 -1.460; H -1.491 2.811 -0.835; H -2.661 2.597 -1.800; O 2.510 1.490 2.749; H 1.745 2.118 2.708; H 2.649 1.322 3.693; O 3.389 2.956 -1.046; H 3.811 2.878 -0.158; H 2.615 2.349 -1.016; O 0.361 3.181 2.469; H -0.256 2.873 3.177; H 0.018 2.711 1.667; O 4.585 2.682 1.443; H 3.860 2.269 1.978; H 4.747 3.540 1.862; O 5.125 2.006 -2.944; H 5.249 1.066 -2.744; H 4.499 2.328 -2.247"}], "run_times": ["a search by a learned potential (OrbMol-v2, with a cheap continuum), with single points and forces by B3LYP-D4 in C-PCM water in PySCF, 2 runs (9 to 13 atoms): 87 to 122 s each on 8 vCPUs (AMD EPYC).", "relaxation of the likeliest forms by B3LYP-D4 in C-PCM water, in PySCF (13 atoms): 315 s on 8 vCPUs (Intel Xeon).", "a search by a learned potential (OrbMol-v2, with a cheap continuum), with single points by B3LYP-D4 in C-PCM water in PySCF, 2 runs (3 to 9 atoms): 18 to 67 s each on 8 vCPUs (AMD EPYC).", "relaxation of the likeliest forms by B3LYP-D4 in C-PCM water, in PySCF, 3 runs (3 to 9 atoms): 17 to 220 s each on 4 vCPUs (AMD EPYC).", "vibrations by B3LYP-D4 in C-PCM water, in PySCF, 4 runs (2 to 10 atoms): 5 to 191 s each on 4 vCPUs (AMD EPYC, Intel Xeon).", "def2-TZVPD single points in PySCF, in four functionals in SMD water, and in ωB97M-V also in C-PCM and a vacuum, 7 runs (2 to 10 atoms): 5 to 191 s each on 4 vCPUs (AMD EPYC, Intel Xeon).", "a search of outer waters by a learned potential (OrbMol-v2, with a cheap continuum), 3 runs (42 to 46 atoms): 489 to 781 s each on 32 vCPUs (AMD EPYC, Intel Xeon).", "relaxation with outer waters by B3LYP-D4 in C-PCM water, in PySCF, 3 runs (42 to 46 atoms): 466 to 523 s each on 16 vCPUs (AMD EPYC, Intel Xeon).", "vibrations with outer waters by B3LYP-D4 in C-PCM water, in PySCF, 3 runs (42 to 46 atoms): 1,071 to 1,908 s each on 32 vCPUs (AMD EPYC, Intel Xeon).", "def2-TZVPD single points in PySCF, in three functionals in SMD water, 3 runs (42 to 46 atoms): 504 to 1,193 s each on 16 vCPUs (AMD EPYC, Intel Xeon).", "a search for forms with more bound waters by a learned potential (OrbMol-v2, with a cheap continuum), with single points by B3LYP-D4 in C-PCM water in PySCF (9 atoms): 21 s on 8 vCPUs (Intel Xeon).", "relaxation by B3LYP-D4 in C-PCM water, in PySCF (2 atoms): 17 s on 4 vCPUs (AMD EPYC)."]}